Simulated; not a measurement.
{"material": "amorphous SiO₂/largely crystalline HfO₂ with an oxide layer of 75% Ti and 25% Ga", "family": "dipole layers between amorphous silica and largely crystalline hafnia", "design": {"dopant": "Ga", "codopant": "Ti", "share": 75}, "added_cations_1e14_per_cm2": {"Ga": 1.81, "Ti": 5.44}, "method": "Learned potentials made this structure. NEP89 quenched the two films, and PET-MAD relaxed them, and then, with every mass set to 25 u, melted the middle of the stack at 5000 K, held it at 3200 K for 4.5 ps, cooled it to 1400 K in 9 ps and then to 100 K, and relaxed it. r²SCAN at 500 eV (PAW, Γ point, dipole correction) then relaxed it for up to 12 steps, towards 0.12 eV/Å. Atoms tagged 0 stayed where the potentials put them, and those tagged 2 moved as one body. The undoped stacks' and crystalline oxides' values were calculated beforehand in the DFT code, with the same PAW files. A threshold shift is the vacuum step of a blank, which is the same stack with a layer of HfO₂, less this stack's.", "check_against_measurements": "This method missed its check: for six elements, differences between mean shifts were 0.32 V off, where 0.25 was allowed and predicting no change gives 0.44. That supports a large change's direction, and not its size. The other quantities are unchecked. No measured shift was compared for Ga. Measured with Ti alone, in other stacks: about +0.25 V for 1 nm of its oxide (Maeng et al., Applied Physics Letters 96, 082905, 2010).", "limits": "There is no silicon channel, gate metal or fixed charge, and the layer was put at the interface by hand. The potentials have no explicit long-range electrostatics. PET-MAD's energies favour large dipoles more than r²SCAN's do, so it probably exaggerates differences between layers. The slab's free faces can set its gap. The melt's height is fixed by an assumed volume for each oxide, which the added thickness mostly repeats.", "note": "This is one small glass. Its step scatters from glass to glass by 0.6 to 1.2 V, depending on the layer, so only the mean of many is a prediction. A state's shares are as the DFT code divides it among the atoms, and another division would give other shares.", "zero_of_the_shifts": "The blank only adds HfO₂ to HfO₂, which should shift nothing, yet its vacuum step lies 0.26 ± 0.05 V from that of the stack with no layer, for an unknown cause. So the zero of these shifts is unsure by about that much, and those from the blank were mostly more negative than the measured ones.", "threshold_shift_of_all_cells_V": {"mean": 0.003, "standard_error": 0.065, "cells": 126, "mean_from_the_stack_with_no_layer": 0.259}, "r2SCAN": {"vacuum_step_hafnia_less_silica_eV": -0.086, "slab_gap_eV": 2.853, "highest_filled_state_shares": {"Si": 0.0, "O": 0.95, "Hf": 0.04, "Ti": 0.0, "Ga": 0.01}, "lowest_empty_state_shares": {"Si": 0.0, "O": 0.22, "Hf": 0.05, "Ti": 0.73, "Ga": 0.0}, "threshold_shift_V": -0.31, "largest_force_left_eV_per_angstrom": 0.102, "dopants": {"Ga": {"effective_coordination_number": 4.22, "oxygen_bond_angstrom": 1.877, "share_of_its_oxygens_on_Si": 0.44, "share_of_its_oxygens_on_Hf": 0.67}, "Ti": {"effective_coordination_number": 4.36, "oxygen_bond_angstrom": 1.885, "share_of_its_oxygens_on_Si": 0.37, "share_of_its_oxygens_on_Hf": 0.74}}, "Si_O_Si_bridges": 38, "oxygens_on_one_Si": 21, "O_O_bonds": 0}, "structure_from_the_learned_potentials": {"cell_angstrom": [10.5, 10.5, 30.0], "elements": "Si O O Si Si Si Si O O Si Si O Si O O O O O O Si O O Si O O O O Si O Si O Si O O O O O O Si O O O Si O Si O Si Si O Si O Si Si O O Si O O O O O O O Si O Si O O O O O O O O O O Hf O O O O O O Hf Hf O Hf Hf Hf Hf O Hf O O Hf Hf Hf O O O O O O Hf Hf O O O O O O O Hf O O Hf O O O O O Hf O Hf O O O O O O O Hf O Hf O Hf Hf O O O Hf O Hf Hf O Ti O Ti O O O O O Ti O Ga O O O O O Ga O Ti Ti Ti O", "tags": "11100111110010101000110110011010100010101011100001110010100110110111010111121121121111111211121121112122112111212211122121112212122112112111221111111111111111111111111", "positions_angstrom": [[6.445, 1.04, 14.531], [4.379, 4.368, 10.849], [3.507, 7.905, 11.77], [3.596, 3.694, 6.729], [5.059, 10.08, 8.549], [10.07, 4.59, 13.077], [1.689, 1.401, 16.791], [8.299, 8.494, 13.516], [9.277, 0.836, 12.187], [2.643, 6.595, 12.114], [6.963, 6.134, 8.316], [6.933, 4.547, 8.607], [9.58, 9.972, 11.264], [4.485, 0.013, 5.339], [5.892, 4.484, 13.124], [4.47, 0.942, 7.853], [0.159, 9.297, 12.312], [0.477, 1.61, 7.996], [4.698, 9.013, 7.401], [1.615, 8.083, 7.188], [3.422, 5.398, 13.024], [10.269, 5.827, 9.461], [4.222, 6.594, 6.682], [0.634, 4.342, 14.282], [7.897, 3.431, 10.896], [10.227, 4.294, 7.338], [6.672, 10.283, 8.716], [4.409, 9.214, 11.388], [1.664, 1.346, 12.453], [5.058, 1.201, 6.336], [6.659, 1.333, 12.976], [3.952, 9.093, 5.937], [10.124, 0.015, 9.852], [4.401, 7.62, 5.401], [2.312, 8.982, 5.979], [0.42, 6.954, 7.116], [1.65, 4.901, 17.202], [8.428, 6.353, 7.614], [4.276, 3.142, 9.75], [5.656, 6.439, 7.424], [9.54, 1.851, 14.902], [4.059, 3.789, 8.277], [3.182, 1.495, 11.962], [3.292, 2.009, 10.398], [7.164, 3.214, 9.499], [4.502, 2.638, 5.885], [7.608, 0.792, 7.817], [0.862, 3.185, 7.813], [8.03, 2.126, 8.688], [7.166, 7.885, 10.945], [9.641, 6.013, 17.508], [0.855, 4.936, 10.273], [9.959, 5.845, 7.854], [2.048, 3.235, 6.713], [8.442, 8.889, 10.873], [10.395, 0.1, 8.25], [6.845, 7.277, 9.473], [1.39, 3.783, 9.24], [3.802, 5.15, 6.081], [4.242, 9.612, 9.834], [3.941, 0.048, 12.187], [8.996, 0.065, 7.388], [1.689, 1.387, 15.205], [4.456, 4.19, 12.468], [0.916, 9.347, 7.989], [7.173, 8.432, 14.719], [5.745, 2.473, 9.755], [5.952, 8.783, 11.582], [6.688, 1.162, 6.5], [2.035, 5.945, 10.768], [2.917, 7.122, 7.597], [0.218, 4.291, 11.625], [3.561, 3.913, 15.395], [1.295, 3.603, 19.976], [3.65, 9.865, 18.068], [6.683, 0.301, 24.661], [7.625, 9.476, 17.274], [3.564, 6.432, 16.318], [8.613, 6.077, 23.021], [10.38, 5.704, 19.754], [2.649, 8.956, 15.656], [9.877, 4.037, 22.28], [4.896, 1.023, 15.073], [7.206, 3.149, 18.737], [2.117, 5.453, 15.042], [5.508, 2.598, 17.633], [10.028, 0.578, 18.582], [5.707, 6.156, 19.777], [0.111, 2.43, 21.26], [5.211, 5.877, 23.531], [9.083, 7.544, 20.904], [5.554, 2.461, 21.668], [0.55, 2.287, 17.563], [3.524, 9.468, 23.489], [4.188, 8.424, 16.782], [10.294, 5.96, 21.784], [7.55, 7.655, 22.315], [3.516, 10.477, 20.496], [6.342, 4.123, 20.227], [3.195, 1.84, 17.313], [6.596, 4.878, 24.505], [8.295, 0.86, 17.614], [0.316, 7.578, 22.785], [5.443, 9.92, 23.471], [2.741, 8.784, 19.608], [6.469, 8.283, 20.687], [7.357, 2.744, 22.572], [6.118, 6.13, 21.752], [3.953, 2.476, 20.36], [6.106, 10.038, 18.518], [1.935, 2.54, 22.406], [0.751, 8.604, 20.022], [2.688, 0.612, 22.234], [6.009, 7.948, 23.641], [5.967, 8.636, 16.065], [9.732, 7.538, 18.98], [1.844, 7.578, 18.016], [6.329, 0.333, 21.854], [4.569, 4.164, 22.508], [3.384, 7.72, 21.093], [3.457, 6.609, 24.033], [2.853, 4.119, 21.238], [7.307, 6.505, 11.773], [10.18, 7.884, 13.759], [8.492, 9.334, 22.932], [9.836, 0.869, 22.376], [3.756, 5.231, 19.587], [8.848, 2.464, 24.61], [8.798, 10.061, 19.994], [1.784, 5.703, 21.999], [4.404, 1.355, 23.058], [0.01, 4.155, 18.37], [6.266, 7.154, 14.132], [8.125, 0.993, 23.492], [6.367, 1.612, 19.843], [10.135, 9.433, 21.644], [8.25, 4.12, 23.706], [8.706, 3.688, 17.224], [0.723, 0.746, 20.272], [7.285, 10.206, 15.04], [2.407, 7.736, 22.789], [1.402, 9.667, 22.537], [4.53, 1.07, 18.891], [0.349, 0.752, 13.824], [0.103, 9.554, 14.938], [7.956, 6.113, 16.91], [7.751, 7.63, 18.36], [4.481, 2.553, 16.05], [6.722, 5.292, 18.103], [8.206, 7.813, 15.881], [4.374, 7.398, 18.58], [9.391, 6.054, 13.214], [1.55, 6.862, 13.269], [7.186, 5.771, 13.415], [0.687, 7.075, 15.53], [8.037, 2.242, 12.231], [8.742, 3.638, 13.352], [1.224, 10.473, 17.437], [9.763, 9.122, 17.629], [9.26, 2.761, 19.576], [7.833, 5.163, 15.263], [6.932, 10.04, 20.231], [6.874, 2.438, 15.338], [1.031, 8.718, 16.354], [8.503, 3.223, 15.401], [2.91, 6.016, 18.01], [3.924, 2.699, 12.81]]}, "structure_after_r2SCAN": {"cell_angstrom": [10.5, 10.5, 30.0], "elements": "Si O O Si Si Si Si O O Si Si O Si O O O O O O Si O O Si O O O O Si O Si O Si O O O O O O Si O O O Si O Si O Si Si O Si O Si Si O O Si O O O O O O O Si O Si O O O O O O O O O O Hf O O O O O O Hf Hf O Hf Hf Hf Hf O Hf O O Hf Hf Hf O O O O O O Hf Hf O O O O O O O Hf O O Hf O O O O O Hf O Hf O O O O O O O Hf O Hf O Hf Hf O O O Hf O Hf Hf O Ti O Ti O O O O O Ti O Ga O O O O O Ga O Ti Ti Ti O", "tags": "11100111110010101000110110011010100010101011100001110010100110110111010111121121121111111211121121112122112111212211122121112212122112112111221111111111111111111111111", "positions_angstrom": [[6.486, 1.05, 14.484], [4.414, 4.382, 10.828], [3.537, 7.916, 11.768], [3.596, 3.694, 6.729], [5.059, 10.08, 8.549], [10.123, 4.602, 13.08], [1.774, 1.415, 16.751], [8.353, 8.548, 13.44], [9.317, 0.836, 12.172], [2.671, 6.606, 12.094], [6.963, 6.134, 8.316], [6.933, 4.547, 8.607], [9.61, 9.97, 11.255], [4.485, 0.013, 5.339], [5.939, 4.496, 13.088], [4.47, 0.942, 7.853], [0.19, 9.282, 12.286], [0.477, 1.61, 7.996], [4.698, 9.013, 7.401], [1.615, 8.083, 7.188], [3.464, 5.414, 13.0], [10.281, 5.836, 9.459], [4.222, 6.594, 6.682], [0.692, 4.358, 14.278], [7.937, 3.45, 10.881], [10.227, 4.294, 7.338], [6.672, 10.283, 8.716], [4.443, 9.219, 11.385], [1.708, 1.35, 12.422], [5.058, 1.201, 6.336], [6.702, 1.355, 12.934], [3.952, 9.093, 5.937], [10.157, 0.027, 9.851], [4.401, 7.62, 5.401], [2.312, 8.982, 5.979], [0.42, 6.954, 7.116], [1.72, 4.909, 17.162], [8.428, 6.353, 7.614], [4.302, 3.147, 9.744], [5.656, 6.439, 7.424], [9.606, 1.868, 14.857], [4.059, 3.789, 8.277], [3.229, 1.503, 11.948], [3.322, 2.013, 10.387], [7.18, 3.221, 9.5], [4.502, 2.638, 5.885], [7.608, 0.792, 7.817], [0.862, 3.185, 7.813], [8.03, 2.126, 8.688], [7.204, 7.894, 10.931], [9.705, 5.996, 17.462], [0.878, 4.95, 10.262], [9.959, 5.845, 7.854], [2.048, 3.235, 6.713], [8.465, 8.91, 10.82], [10.395, 0.1, 8.25], [6.843, 7.273, 9.471], [1.39, 3.783, 9.24], [3.802, 5.15, 6.081], [4.253, 9.61, 9.834], [3.995, 0.06, 12.184], [8.996, 0.065, 7.388], [1.756, 1.399, 15.164], [4.496, 4.205, 12.445], [0.916, 9.347, 7.989], [7.256, 8.439, 14.664], [5.769, 2.476, 9.762], [5.983, 8.777, 11.57], [6.688, 1.162, 6.5], [2.065, 5.96, 10.743], [2.917, 7.122, 7.597], [0.264, 4.315, 11.626], [3.639, 3.93, 15.374], [1.34, 3.597, 19.933], [3.738, 9.856, 18.024], [6.72, 0.284, 24.61], [7.735, 9.488, 17.218], [3.637, 6.44, 16.297], [8.65, 6.06, 22.969], [10.477, 5.715, 19.707], [2.762, 8.934, 15.641], [9.914, 4.02, 22.228], [4.943, 1.023, 15.03], [7.278, 3.135, 18.701], [2.181, 5.471, 15.025], [5.588, 2.589, 17.594], [10.122, 0.574, 18.544], [5.755, 6.135, 19.737], [0.148, 2.416, 21.226], [5.247, 5.86, 23.479], [9.131, 7.524, 20.849], [5.587, 2.455, 21.626], [0.634, 2.297, 17.52], [3.56, 9.452, 23.437], [4.309, 8.413, 16.759], [10.333, 5.942, 21.74], [7.586, 7.638, 22.263], [3.586, 10.462, 20.456], [6.401, 4.12, 20.172], [3.276, 1.845, 17.271], [6.632, 4.862, 24.453], [8.399, 0.867, 17.564], [0.352, 7.561, 22.733], [5.48, 9.903, 23.419], [2.806, 8.788, 19.564], [6.536, 8.255, 20.608], [7.394, 2.727, 22.52], [6.156, 6.113, 21.704], [3.997, 2.466, 20.31], [6.197, 10.033, 18.444], [1.972, 2.523, 22.354], [0.806, 8.63, 19.972], [2.724, 0.595, 22.182], [6.045, 7.931, 23.589], [6.095, 8.575, 16.043], [9.818, 7.535, 18.935], [1.894, 7.572, 17.993], [6.365, 0.316, 21.802], [4.606, 4.147, 22.456], [3.426, 7.711, 21.044], [3.493, 6.592, 23.981], [2.885, 4.099, 21.204], [7.408, 6.521, 11.754], [10.215, 7.894, 13.769], [8.528, 9.318, 22.88], [9.872, 0.852, 22.324], [3.808, 5.222, 19.549], [8.884, 2.447, 24.559], [8.86, 10.051, 19.942], [1.82, 5.686, 21.947], [4.44, 1.338, 23.006], [0.077, 4.149, 18.339], [6.345, 7.163, 14.078], [8.162, 0.976, 23.44], [6.425, 1.6, 19.798], [10.177, 9.407, 21.614], [8.286, 4.103, 23.654], [8.768, 3.675, 17.181], [0.809, 0.767, 20.222], [7.319, 10.216, 14.998], [2.443, 7.719, 22.737], [1.438, 9.65, 22.485], [4.596, 1.07, 18.84], [0.411, 0.76, 13.8], [0.203, 9.563, 14.916], [8.026, 6.129, 16.87], [7.85, 7.64, 18.263], [4.564, 2.565, 16.013], [6.798, 5.304, 18.057], [8.357, 7.828, 15.778], [4.435, 7.391, 18.552], [9.435, 6.059, 13.238], [1.575, 6.87, 13.245], [7.253, 5.764, 13.384], [0.759, 7.087, 15.519], [8.095, 2.255, 12.21], [8.796, 3.647, 13.326], [1.329, 10.484, 17.399], [9.868, 9.126, 17.59], [9.321, 2.761, 19.536], [7.878, 5.156, 15.231], [6.987, 10.025, 20.175], [6.921, 2.438, 15.298], [1.134, 8.725, 16.33], [8.554, 3.227, 15.379], [2.967, 6.017, 17.988], [3.96, 2.717, 12.794]]}, "run_times": ["melt and quench of 2 cells with the learned potential PET-MAD, 64 runs (167 atoms): 2,525 to 5,817 s each on 4 vCPUs (AMD EPYC, Intel Xeon).", "r²SCAN relaxation, 128 runs (167 atoms): 104 to 1,191 s each on 16 vCPUs (AMD EPYC, Intel Xeon).", "HSE06 single point, 4 runs (167 atoms): 773 to 1,158 s each on 16 vCPUs (Intel Xeon)."]}